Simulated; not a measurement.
{"formula": "LiSrGdSe3", "space_group": "C2/m", "property": "Mössbauer parameters", "of": {"nucleus": "155Gd"}, "method": {"name": "r²SCAN+rVV10", "program": "dft", "known_error": "In our tests its isomer shifts missed 17 measured ones by 0.02 mm/s on average, of a range of 0.7."}, "notes": ["The parameters are for atoms at rest. Velocities are for the γ ray of 86.5 keV. The coupling is eQVzz, for the ground level's tabulated quadrupole moment Q of +1270 mb (Stone, IAEA, INDC(NDS)-0833, 2021).", "The isomer shift is against a source in SmPd₃, from the density at the nucleus by a straight line that is fitted to the measured shifts of 17 sites. Thirteen of those sites are in closely related silicides, and none is in an oxide. In our tests on three metals, Vzz was 0.4 to 1.6 times the measured one.", "Spin–orbit coupling is left out, which can move the gradients at and beside Gd. In our tests it moved some heavy elements' by next to nothing, and Bi's in Bi₂Se₃ by over half.", "The gradients are those of the magnetic state, whose order, uneven filling of the orbitals or slight distortion can give a site a gradient or an asymmetry that the structure's symmetry forbids.", "The remaining notes are on the crystal's structure and ground state.", "The gap in r²SCAN+rVV10 is typically 20 to 30% too narrow, by our tests.", "r²SCAN+rVV10 can choose the wrong magnetic order, or give one to a crystal that really has none."], "structure": {"cell": {"a": 17.749, "b": 4.133, "c": 8.638, "beta": 104.27}, "sites": [["Li", "4i", 0.0022, 0, 0.7005], ["Sr", "4i", 0.3667, 0, 0.9344], ["Gd", "4i", 0.3339, 0, 0.4105], ["Se", "2a", 0, 0, 0], ["Se", "2d", 0, 0.5, 0.5], ["Se", "4i", 0.1666, 0, 0.3559], ["Se", "4i", 0.1762, 0, 0.8209]], "relaxed_in": "r²SCAN+rVV10", "starting_structure": "a calculated one from the Open Quantum Materials Database"}, "values": {"sites": {"Gd": {"isomer_shift_mm_per_s": 0.51, "quadrupole_coupling_mm_per_s": -0.54, "Vzz_1e21_V_per_m2": -1.23, "asymmetry": 0.6, "Vzz_axis": "along b"}}}, "ground_state": {"method": "r²SCAN+rVV10", "program": "dft", "energy_above_hull_meV_per_atom": 10, "magnetic_order": "antiferromagnetic"}, "notes_on_the_results": {"notes": ["No hyperfine field is given, since in our tests at Eu and Gd its contact part was 3 to 8 times the whole measured field."]}, "run_times": {"this_property": ["r²SCAN+rVV10 single point with electric field gradients (12 atoms, 135 k-points, spin-polarised): 90 s on 16 vCPUs (Intel Xeon)."]}}